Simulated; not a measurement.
{"series": "Wet etching of Si(SiH₃)₃–Br, with 1 further water molecule", "what_changes": "the etchant", "about": "These values are gathered from the members' own records, and the series may have further members that aren't given here. A pair of members is compared in the methods that have both. The methods disagree on it if two put it in opposite orders, each by more than any stated margin, and it's otherwise too close to tell if one is within that margin. Signs are counted likewise. A percentage is null where the mean size is within the margin. Agreement between methods doesn't show that they're right.", "quantities": [{"quantity": "the free-energy barrier at 25 °C, in kJ/mol, as the largest rise from the separate reactants, their complex or an intermediate", "methods_and_checks": ["Each cluster is a free molecule, whose name gives the bond that breaks after a dash, or as atoms 1 and 2 of its SMILES, and one step's rate isn't a film's etch rate. The functionals' values are def2-TZVPD single points by PySCF 2.15.1, in SMD water unless another continuum is named, on B3LYP-D4's structures, which a learned potential proposed, and with B3LYP-D4's vibrations. Any CCSD(T) is Psi4 1.11's DLPNO, with MP2's correction to the basis limit and ωB97M-V's solvation. The separate reactants are the cluster alone, and the etchant with its waters, each at 1 mol/L but for water, which is pure. Every method's barrier is along the path whose top is the lowest found by ωB97M-V, though it may start from a minimum beside that path, and every method's highest free energy is on that same path, which needn't be the lowest by the other methods. These calculations missed their check against measurements. ωB97M-V's barriers are 13 kJ/mol (17%) off on average for molecules in water, and order 49 of 53 clearly different pairs rightly, but its differences are about as far off as the measured ones are large. Against films' etch rates it's 27 kJ/mol (30%) off for Si, Ge and their compounds, and 44 (54%) too low for metals' oxides. It orders only 24 of 35 clear pairs of films rightly, and wrongly makes nitride faster than silica in dilute HF, and Ge slower than Si in H₂O₂.", {"for": ["OH⁻", "H₃O⁺ (hydrolysis)", "F⁻", "HF₂⁻"], "about": "The continuum alone hydrates a small ion too weakly, so with few waters the separate reactants lie too high, by tens of kJ/mol where there are none, and the levels above them are too low. The barrier can still be much higher, with so little water to carry a proton or hydrate the group that leaves."}, {"for": ["OH⁻", "H₃O⁺ (hydrolysis)"], "about": "Water's own path also runs in such a bath, so a barrier above water's doesn't mean that this etchant slows the step."}], "members": [{"member": "water", "note": "Associative. Its record lists a doubt.", "ωB97M-V": 65.8, "PBE0-D3(BJ)": 70.7, "r²SCAN-D4": 64.3, "LC-ωPBE-D3(BJ)": 71.3, "CCSD(T)": 82.3, "ωB97M-V in C-PCM": 62.5}, {"member": "OH⁻", "note": "Direct. Its record lists a doubt.", "ωB97M-V": 28.7, "PBE0-D3(BJ)": 33.8, "r²SCAN-D4": 29.2, "LC-ωPBE-D3(BJ)": 33.0, "CCSD(T)": 32.9, "ωB97M-V in C-PCM": 30.6}, {"member": "H₃O⁺ (hydrolysis)", "note": "Associative. Its record lists a doubt.", "ωB97M-V": 116.0, "PBE0-D3(BJ)": 123.1, "r²SCAN-D4": 123.9, "LC-ωPBE-D3(BJ)": 122.0, "CCSD(T)": 124.4, "ωB97M-V in C-PCM": 120.3}, {"member": "HF", "note": "Associative.", "ωB97M-V": 35.0, "PBE0-D3(BJ)": 42.3, "r²SCAN-D4": 36.1, "LC-ωPBE-D3(BJ)": 41.6, "CCSD(T)": 50.3, "ωB97M-V in C-PCM": 45.9}, {"member": "F⁻", "note": "Associative. Its record lists a doubt.", "ωB97M-V": 21.1, "PBE0-D3(BJ)": 28.8, "r²SCAN-D4": 21.7, "LC-ωPBE-D3(BJ)": 29.1, "CCSD(T)": 27.9, "ωB97M-V in C-PCM": 21.5}, {"member": "HF₂⁻", "note": "Associative. Its record lists a doubt.", "ωB97M-V": 29.5, "PBE0-D3(BJ)": 36.3, "r²SCAN-D4": 32.8, "LC-ωPBE-D3(BJ)": 35.3, "ωB97M-V in C-PCM": 31.7}], "agreement": {"margin": 4.0, "all methods": {"on_each_member's_sign": {"agree": 6, "disagree": 0}, "on_each_pair's_order": {"agree": 12, "disagree": 0, "too_close_to_tell": 3}}, "PBE0-D3(BJ) against ωB97M-V": {"on_each_member's_sign": {"agree": 6, "disagree": 0}, "on_each_pair's_order": {"agree": 14, "disagree": 0, "too_close_to_tell": 1}, "mean_difference": 6.48, "mean_absolute_difference_as_percent_of_the_mean_size": 13.1, "mean_absolute_difference_in_changes_between_members_as_percent_of_their_mean_size": 3.5}, "r²SCAN-D4 against ωB97M-V": {"on_each_member's_sign": {"agree": 6, "disagree": 0}, "on_each_pair's_order": {"agree": 13, "disagree": 0, "too_close_to_tell": 2}, "mean_difference": 1.98, "mean_absolute_difference_as_percent_of_the_mean_size": 5.0, "mean_absolute_difference_in_changes_between_members_as_percent_of_their_mean_size": 9.5}, "LC-ωPBE-D3(BJ) against ωB97M-V": {"on_each_member's_sign": {"agree": 6, "disagree": 0}, "on_each_pair's_order": {"agree": 13, "disagree": 0, "too_close_to_tell": 2}, "mean_difference": 6.03, "mean_absolute_difference_as_percent_of_the_mean_size": 12.2, "mean_absolute_difference_in_changes_between_members_as_percent_of_their_mean_size": 3.7}, "ωB97M-V in C-PCM against ωB97M-V": {"on_each_member's_sign": {"agree": 6, "disagree": 0}, "on_each_pair's_order": {"agree": 14, "disagree": 0, "too_close_to_tell": 1}, "mean_difference": 2.73, "mean_absolute_difference_as_percent_of_the_mean_size": 7.8, "mean_absolute_difference_in_changes_between_members_as_percent_of_their_mean_size": 14.0}, "CCSD(T) against ωB97M-V": {"on_each_member's_sign": {"agree": 5, "disagree": 0}, "on_each_pair's_order": {"agree": 10, "disagree": 0}, "mean_difference": 10.2, "mean_absolute_difference_as_percent_of_the_mean_size": 19.2, "mean_absolute_difference_in_changes_between_members_as_percent_of_their_mean_size": 14.6}}}, {"quantity": "the path's highest free energy above the separate reactants at 25 °C, in kJ/mol", "methods_and_checks": ["Each cluster is a free molecule, whose name gives the bond that breaks after a dash, or as atoms 1 and 2 of its SMILES, and one step's rate isn't a film's etch rate. The functionals' values are def2-TZVPD single points by PySCF 2.15.1, in SMD water unless another continuum is named, on B3LYP-D4's structures, which a learned potential proposed, and with B3LYP-D4's vibrations. Any CCSD(T) is Psi4 1.11's DLPNO, with MP2's correction to the basis limit and ωB97M-V's solvation. The separate reactants are the cluster alone, and the etchant with its waters, each at 1 mol/L but for water, which is pure. Every method's barrier is along the path whose top is the lowest found by ωB97M-V, though it may start from a minimum beside that path, and every method's highest free energy is on that same path, which needn't be the lowest by the other methods. These calculations missed their check against measurements. ωB97M-V's barriers are 13 kJ/mol (17%) off on average for molecules in water, and order 49 of 53 clearly different pairs rightly, but its differences are about as far off as the measured ones are large. Against films' etch rates it's 27 kJ/mol (30%) off for Si, Ge and their compounds, and 44 (54%) too low for metals' oxides. It orders only 24 of 35 clear pairs of films rightly, and wrongly makes nitride faster than silica in dilute HF, and Ge slower than Si in H₂O₂.", {"for": ["OH⁻", "H₃O⁺ (hydrolysis)", "F⁻", "HF₂⁻"], "about": "The continuum alone hydrates a small ion too weakly, so with few waters the separate reactants lie too high, by tens of kJ/mol where there are none, and the levels above them are too low. The barrier can still be much higher, with so little water to carry a proton or hydrate the group that leaves."}, {"for": ["OH⁻", "H₃O⁺ (hydrolysis)"], "about": "Water's own path also runs in such a bath, so a barrier above water's doesn't mean that this etchant slows the step."}], "members": [{"member": "water", "ωB97M-V": 65.8, "PBE0-D3(BJ)": 70.7, "r²SCAN-D4": 64.3, "LC-ωPBE-D3(BJ)": 71.3, "CCSD(T)": 82.3, "ωB97M-V in C-PCM": 62.5}, {"member": "OH⁻", "ωB97M-V": 28.7, "PBE0-D3(BJ)": 33.8, "r²SCAN-D4": 29.2, "LC-ωPBE-D3(BJ)": 33.0, "CCSD(T)": 32.9, "ωB97M-V in C-PCM": 30.6}, {"member": "H₃O⁺ (hydrolysis)", "ωB97M-V": 116.0, "PBE0-D3(BJ)": 123.1, "r²SCAN-D4": 123.9, "LC-ωPBE-D3(BJ)": 122.0, "CCSD(T)": 124.4, "ωB97M-V in C-PCM": 120.3}, {"member": "HF", "ωB97M-V": 35.0, "PBE0-D3(BJ)": 42.3, "r²SCAN-D4": 36.1, "LC-ωPBE-D3(BJ)": 41.6, "CCSD(T)": 50.3, "ωB97M-V in C-PCM": 45.9}, {"member": "F⁻", "ωB97M-V": 21.1, "PBE0-D3(BJ)": 28.8, "r²SCAN-D4": 21.7, "LC-ωPBE-D3(BJ)": 29.1, "CCSD(T)": 27.9, "ωB97M-V in C-PCM": 21.5}, {"member": "HF₂⁻", "ωB97M-V": 29.5, "PBE0-D3(BJ)": 36.3, "r²SCAN-D4": 32.8, "LC-ωPBE-D3(BJ)": 35.3, "ωB97M-V in C-PCM": 31.7}], "agreement": {"margin": 4.0, "all methods": {"on_each_member's_sign": {"agree": 6, "disagree": 0}, "on_each_pair's_order": {"agree": 12, "disagree": 0, "too_close_to_tell": 3}}, "PBE0-D3(BJ) against ωB97M-V": {"on_each_member's_sign": {"agree": 6, "disagree": 0}, "on_each_pair's_order": {"agree": 14, "disagree": 0, "too_close_to_tell": 1}, "mean_difference": 6.48, "mean_absolute_difference_as_percent_of_the_mean_size": 13.1, "mean_absolute_difference_in_changes_between_members_as_percent_of_their_mean_size": 3.5}, "r²SCAN-D4 against ωB97M-V": {"on_each_member's_sign": {"agree": 6, "disagree": 0}, "on_each_pair's_order": {"agree": 13, "disagree": 0, "too_close_to_tell": 2}, "mean_difference": 1.98, "mean_absolute_difference_as_percent_of_the_mean_size": 5.0, "mean_absolute_difference_in_changes_between_members_as_percent_of_their_mean_size": 9.5}, "LC-ωPBE-D3(BJ) against ωB97M-V": {"on_each_member's_sign": {"agree": 6, "disagree": 0}, "on_each_pair's_order": {"agree": 13, "disagree": 0, "too_close_to_tell": 2}, "mean_difference": 6.03, "mean_absolute_difference_as_percent_of_the_mean_size": 12.2, "mean_absolute_difference_in_changes_between_members_as_percent_of_their_mean_size": 3.7}, "ωB97M-V in C-PCM against ωB97M-V": {"on_each_member's_sign": {"agree": 6, "disagree": 0}, "on_each_pair's_order": {"agree": 14, "disagree": 0, "too_close_to_tell": 1}, "mean_difference": 2.73, "mean_absolute_difference_as_percent_of_the_mean_size": 7.8, "mean_absolute_difference_in_changes_between_members_as_percent_of_their_mean_size": 14.0}, "CCSD(T) against ωB97M-V": {"on_each_member's_sign": {"agree": 5, "disagree": 0}, "on_each_pair's_order": {"agree": 10, "disagree": 0}, "mean_difference": 10.2, "mean_absolute_difference_as_percent_of_the_mean_size": 19.2, "mean_absolute_difference_in_changes_between_members_as_percent_of_their_mean_size": 14.6}}}, {"quantity": "the free energy of the whole reaction with the neutral reagent, between separate molecules with no explicit water at 25 °C, in kJ/mol", "methods_and_checks": ["Each cluster is a free molecule, whose name gives the bond that breaks after a dash, or as atoms 1 and 2 of its SMILES, and one step's rate isn't a film's etch rate. The functionals' values are def2-TZVPD single points by PySCF 2.15.1, in SMD water unless another continuum is named, on B3LYP-D4's structures, which a learned potential proposed, and with B3LYP-D4's vibrations. Any CCSD(T) is Psi4 1.11's DLPNO, with MP2's correction to the basis limit and ωB97M-V's solvation. The separate reactants are the cluster alone, and the etchant with its waters, each at 1 mol/L but for water, which is pure.", "Against eight measured equilibria, ωB97M-V's net reactions are 28 kJ/mol (109%) too favourable for the four in which HF replaces a borate's OH, and 6 (47%) off on average for the rest.", {"for": ["HF"], "about": "Against the NBS tables (Wagman et al., J. Phys. Chem. Ref. Data 11, Suppl. 2, 1982), ωB97M-V in SMD hydrates a lone HF 14 kJ/mol (43%) too weakly, and a water 4 kJ/mol (16%) too strongly, which by itself makes the side with HF too high."}], "members": [{"member": "water", "ωB97M-V": 26.5, "PBE0-D3(BJ)": 33.8, "r²SCAN-D4": 24.9, "LC-ωPBE-D3(BJ)": 29.1, "CCSD(T)": 30.1, "ωB97M-V in C-PCM": 20.0}, {"member": "HF", "ωB97M-V": -4.9, "PBE0-D3(BJ)": 5.1, "r²SCAN-D4": -7.2, "LC-ωPBE-D3(BJ)": -0.6, "CCSD(T)": -0.7, "ωB97M-V in C-PCM": -8.6}], "agreement": {"margin": 4.0, "all methods": {"on_each_member's_sign": {"agree": 1, "disagree": 1}, "on_each_pair's_order": {"agree": 1, "disagree": 0}}, "PBE0-D3(BJ) against ωB97M-V": {"on_each_member's_sign": {"agree": 1, "disagree": 1}, "on_each_pair's_order": {"agree": 1, "disagree": 0}, "mean_difference": 8.65, "mean_absolute_difference_as_percent_of_the_mean_size": 55.1, "mean_absolute_difference_in_changes_between_members_as_percent_of_their_mean_size": 8.6}, "r²SCAN-D4 against ωB97M-V": {"on_each_member's_sign": {"agree": 2, "disagree": 0}, "on_each_pair's_order": {"agree": 1, "disagree": 0}, "mean_difference": -1.95, "mean_absolute_difference_as_percent_of_the_mean_size": 12.4, "mean_absolute_difference_in_changes_between_members_as_percent_of_their_mean_size": 2.2}, "LC-ωPBE-D3(BJ) against ωB97M-V": {"on_each_member's_sign": {"agree": 1, "disagree": 0, "too_close_to_tell": 1}, "on_each_pair's_order": {"agree": 1, "disagree": 0}, "mean_difference": 3.45, "mean_absolute_difference_as_percent_of_the_mean_size": 22.0, "mean_absolute_difference_in_changes_between_members_as_percent_of_their_mean_size": 5.4}, "CCSD(T) against ωB97M-V": {"on_each_member's_sign": {"agree": 1, "disagree": 0, "too_close_to_tell": 1}, "on_each_pair's_order": {"agree": 1, "disagree": 0}, "mean_difference": 3.9, "mean_absolute_difference_as_percent_of_the_mean_size": 24.8, "mean_absolute_difference_in_changes_between_members_as_percent_of_their_mean_size": 1.9}, "ωB97M-V in C-PCM against ωB97M-V": {"on_each_member's_sign": {"agree": 2, "disagree": 0}, "on_each_pair's_order": {"agree": 1, "disagree": 0}, "mean_difference": -5.1, "mean_absolute_difference_as_percent_of_the_mean_size": 32.5, "mean_absolute_difference_in_changes_between_members_as_percent_of_their_mean_size": 8.9}}}]}